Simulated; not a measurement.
{"formula": "In2Bi", "space_group": "Fmmm", "property": "orbital make-up of the electronic states", "method": {"name": "r²SCAN+rVV10, with Löwdin's projections of the states", "program": "our DFT code", "known_error": "In our tests on 61 crystals, our DFT code and VASP agreed within 0.05 eV on a centre and 1 point on a share nine times in ten, but another choice of orbitals often changes a share by 10 to 60% of itself, and typically moves a centre by 0.1 eV, or by 0.3 for an early metal's d and 0.7 for a metal's p."}, "notes": ["Our DFT code projects the states on free atoms' orbitals, made orthogonal by Löwdin's method, and our own script averages over energy, so counts and shares are approximate.", "A shell's centre is the mean energy of the middle 80% of its filled states, over all its element's atoms, and its marks are the means around their 10% and 90% points. Its count includes its share of the bonds, so a formally empty shell has one too.", "Energies are from the Fermi level, and states are counted down to −17 eV. A shell may have gaps between its marks, so its centre is a mean and needn't be a level. Weight in a distant band can pull a mark far out, and the centre too.", "Densities of states are of both spins, and are converged to about 5%, except beside narrow peaks and in dips. Those at the Fermi level are averaged over about 0.1 eV, so beside a steep edge they take in its tail.", "The rest of the states lies in shells that aren't named, such as most elements' outer s, or in no orbital, as between the atoms.", "These states are calculated without spin–orbit coupling, which would split Bi 6p and In 5p."], "caution": "The crystal's structure or ground state is in some doubt; see the notes after the results.", "values": {"filled_shells": {"In 5s": {"electrons_per_atom": 1.4, "centre_eV": -4.44, "lower_mark_eV": -7.8, "upper_mark_eV": -1.0}, "In 5p": {"electrons_per_atom": 1.6, "centre_eV": null, "lower_mark_eV": null, "upper_mark_eV": -0.6}, "Bi 6s": {"electrons_per_atom": 1.8, "centre_eV": -10.69, "lower_mark_eV": -12.4, "upper_mark_eV": -4.5}, "Bi 6p": {"electrons_per_atom": 3.0, "centre_eV": -2.85, "lower_mark_eV": -6.6, "upper_mark_eV": -0.6}}, "states_at_the_fermi_level_per_eV_per_atom": 0.42, "mean_states_per_eV_per_atom_in_ranges_from_the_fermi_level": {"−1.5 to 0 eV": 0.47, "−0.3 to 0 eV": 0.43, "0 to 0.3 eV": 0.43, "0 to 1.5 eV": 0.5}, "shares_at_the_fermi_level_percent": {"In 5p": 41, "Bi 6p": 36, "In 5s": 17, "Bi 6s": 3, "the rest": 3}, "states_at_the_fermi_level_per_eV_per_atom_of_its_element": {"In 5s": 0.11, "In 5p": 0.26, "Bi 6s": 0.04, "Bi 6p": 0.45}}, "structure": {"cell": {"a": 4.856, "b": 5.095, "c": 13.56}, "sites": [["In", "8i", 0, 0, 0.3292], ["Bi", "4a", 0, 0, 0]], "relaxed_in": "r²SCAN+rVV10", "starting_structure": "a calculated one from the Alexandria database"}, "ground_state": {"method": "r²SCAN+rVV10", "program": "our DFT code", "energy_above_hull_meV_per_atom": 75, "magnetic_order": "none"}, "notes_on_the_results": {"notes": ["Part of In 5p lies far down, among the s bands, which pull its lower mark down to −9.9 eV, and can pull its centre too, which comes out at −3.82 eV, so neither is given as a value.", "Within 1.5 eV of the Fermi level the density of states, per eV and atom and averaged over about 0.1 eV, is highest (0.59) at the upper end of that range. Within 1.5 eV of the Fermi level it is lowest (0.41) at −0.05 eV.", "The remaining notes are on the crystal's structure and ground state.", "The crystal's relaxation moved far from the starting structure.", "Another structure of this formula, one from the Materials Project in space group P6_3/mmc, lies 27 meV per atom below the crystal."]}, "run_times": {"this_property": ["Our DFT code, r²SCAN+rVV10 single point with density of states (3 atoms, 10×10×10 k-mesh, 19×19×19 k-mesh for the density of states): 19 s on 16 vCPUs (Intel Xeon)."]}}